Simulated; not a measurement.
{"formula": "ZnSe2", "space_group": "Pa-3", "property": "phonon spectrum", "method": {"name": "harmonic phonons by finite displacements in r²SCAN", "program": "The DFT code for the forces and phonopy 4.13 for the interpolation, with our own scripts for the force constants and sums", "known_error": "In our tests of r²SCAN on insulators without moments, the highest optical frequency at Γ, without any longitudinal shift, was typically 1.3% from the measured one (91 crystals) and the entropy at 298 K 1.2% (62), with nine in ten within about 6 and 4%, but one soft polar mode was 30% too low."}, "notes": ["The force constants are from frozen waves at 4 distinct wavevectors, on a superlattice that is at least 12 Å across.", "The LO–TO splitting is from Born charges and ε∞ found by perturbation theory with r²SCAN.", "The sums over the modes are given whether or not the crystal survives to each temperature, and leave out anharmonicity and thermal expansion.", "An instability between the calculated wavevectors could be missed, as could a weak one to a uniform strain.", "The Debye temperature is that of a Debye spectrum with the same mean frequency, and can lie far from the usual one, which rests on the sound waves.", "The dispersion's lines are in the reciprocal axes of the conventional cell, and run from Γ up to the wave that doubles the primitive cell. A point with * is interpolated, which is least sure for the lowest branches, and can make a real mode imaginary. At ζ = 0 the longitudinal modes have their shift for that direction.", "The remaining notes are on the crystal's structure and ground state.", "The gap in r²SCAN is typically 20 to 30% too narrow, by our tests."], "structure": {"cell": {"a": 6.307}, "sites": [["Zn", "4a", 0, 0, 0], ["Se", "8c", 0.3917, 0.3917, 0.3917]], "relaxed_in": "r²SCAN", "starting_structure": "a calculated one from the Materials Project"}, "values": {"has_imaginary_modes": false, "highest_frequency_cm-1": 274, "optical_frequencies_at_gamma_cm-1": [58, 58, 58, 67, 67, 86, 92, 92, 92, 123, 123, 123, 130, 132, 132, 132, 141, 141, 141, 142, 142, 153, 153, 155, 155, 155, 160, 160, 160, 271, 274, 274, 274], "frequencies_at_zone_boundary_cm-1": {"X": [53, 53, 56, 56, 79, 79, 82, 82, 87, 87, 96, 96, 106, 106, 116, 116, 127, 127, 134, 134, 142, 142, 146, 146, 154, 154, 157, 157, 164, 164, 165, 165, 272, 272, 274, 274], "M": [58, 58, 58, 58, 78, 78, 78, 78, 93, 93, 93, 93, 118, 118, 118, 118, 122, 122, 122, 122, 139, 139, 139, 139, 164, 164, 164, 164, 166, 166, 166, 166, 273, 273, 273, 273], "R": [61, 61, 61, 61, 64, 64, 64, 64, 86, 86, 86, 86, 94, 94, 94, 94, 151, 151, 151, 151, 151, 151, 151, 151, 160, 160, 160, 160, 168, 168, 168, 168, 273, 273, 273, 273]}, "dispersion_cm-1": {"(ζ, 0, 0)": {"ζ = 0": [0, 0, 0, 58, 58, 58, 67, 67, 86, 92, 92, 94, 123, 123, 130, 132, 132, 132, 141, 141, 141, 142, 142, 150, 153, 153, 155, 155, 155, 160, 160, 183, 271, 274, 274, 274], "ζ = 1/4*": [33, 33, 51, 59, 65, 65, 68, 73, 85, 91, 94, 94, 112, 124, 124, 127, 130, 132, 135, 140, 142, 142, 142, 144, 150, 153, 157, 158, 159, 160, 163, 176, 271, 274, 274, 274], "ζ = 1/2": [53, 53, 56, 56, 79, 79, 82, 82, 87, 87, 96, 96, 106, 106, 116, 116, 127, 127, 134, 134, 142, 142, 146, 146, 154, 154, 157, 157, 164, 164, 165, 165, 272, 272, 274, 274]}, "(ζ, ζ, 0)": {"ζ = 0": [0, 0, 0, 58, 58, 58, 67, 67, 86, 92, 92, 94, 123, 123, 130, 132, 132, 132, 141, 141, 141, 142, 142, 150, 153, 153, 155, 155, 155, 160, 160, 183, 271, 274, 274, 274], "ζ = 1/4*": [37, 44, 56, 56, 68, 70, 78, 81, 88, 90, 98, 99, 109, 111, 116, 122, 125, 131, 134, 137, 138, 143, 144, 150, 151, 154, 157, 158, 160, 165, 165, 175, 271, 274, 274, 274], "ζ = 1/2": [58, 58, 58, 58, 78, 78, 78, 78, 93, 93, 93, 93, 118, 118, 118, 118, 122, 122, 122, 122, 139, 139, 139, 139, 164, 164, 164, 164, 166, 166, 166, 166, 273, 273, 273, 273]}, "(ζ, ζ, ζ)": {"ζ = 0": [0, 0, 0, 58, 58, 58, 67, 67, 86, 92, 92, 94, 123, 123, 130, 132, 132, 132, 141, 141, 141, 142, 142, 150, 153, 153, 155, 155, 155, 160, 160, 183, 271, 274, 274, 274], "ζ = 1/4*": [44, 44, 55, 57, 57, 73, 80, 80, 95, 101, 101, 105, 107, 107, 110, 110, 114, 132, 132, 136, 140, 147, 147, 154, 154, 156, 157, 157, 163, 166, 166, 174, 272, 273, 274, 274], "ζ = 1/2": [61, 61, 61, 61, 64, 64, 64, 64, 86, 86, 86, 86, 94, 94, 94, 94, 151, 151, 151, 151, 151, 151, 151, 151, 160, 160, 160, 160, 168, 168, 168, 168, 273, 273, 273, 273]}}, "density_of_states": {"bin_width_cm-1": 20, "percent_of_modes": [0, 1, 10, 9, 11, 12, 13, 19, 13, 0, 0, 0, 0, 11]}, "mean_frequency_cm-1": 134, "mean_frequency_by_element_cm-1": {"Zn": 103, "Se": 149}, "debye_temperature_of_the_mean_frequency_K": 257, "widest_gap_cm-1": 88, "branch_groups": [{"branches": 32, "range_cm-1": [0, 183], "kinetic_energy_percent": {"Se": 63, "Zn": 37}}, {"branches": 4, "range_cm-1": [271, 274], "kinetic_energy_percent": {"Se": 100}}], "zero_point_energy_meV_per_atom": 24.9, "vibrational_free_energy_meV_per_atom": {"50 K": 24, "100 K": 19, "200 K": -5, "298 K": -40, "600 K": -192, "1000 K": -453}, "vibrational_entropy_J_per_K_mol_atoms": {"50 K": 5.2, "100 K": 15.1, "200 K": 29.6, "298 K": 39.0, "600 K": 56.1, "1000 K": 68.7}, "isochoric_heat_capacity_J_per_K_mol_atoms": {"50 K": 10.0, "100 K": 18.3, "200 K": 22.8, "298 K": 23.9, "600 K": 24.7, "1000 K": 24.9}, "isochoric_specific_heat_at_298_K_J_per_g_K": 0.322, "mean_on_site_force_constant_N_per_m": {"Zn": 47, "Se": 123}, "rms_displacement_along_one_axis_at_298_K_Å": {"Zn": 0.133, "Se": 0.091}, "rms_displacement_along_one_axis_at_0_K_Å": {"Zn": 0.055, "Se": 0.042}}, "ground_state": {"method": "r²SCAN", "program": "dft", "energy_above_hull_meV_per_atom": 135, "magnetic_order": "none"}, "notes_on_the_results": {"notes": ["The optical frequencies at Γ are without the shift of the longitudinal modes, which takes none above the highest.", "The zone's boundary is listed only where a wave doubles the cell. The softest mode there has 61% of its kinetic energy on Zn and 39% on Se, and moves the atoms mostly across the wavevector. Zn moves furthest."]}, "run_times": {"this_property": ["r²SCAN single point (12 atoms, 128 k-points): 11 s on 4 vCPUs (AMD EPYC).", "r²SCAN single point, 16 runs: from 12 s (12 atoms, 128 k-points) to 45 s (24 atoms, 64 k-points) on 16 vCPUs (AMD EPYC), summing to 8.6 min.", "r²SCAN DFPT permittivity and Born charges with their ground state (12 atoms, 5×5×5 k-mesh, further k-points of its own for the field's response): 20 s on 16 vCPUs (AMD EPYC).", "phonopy, phonon spectrum and thermal properties from given force constants (12 atoms): 1 s on 4 vCPUs (AMD EPYC).", "phonopy, phonon density of states from given force constants (12 atoms): 2 s on 4 vCPUs (AMD EPYC).", "phonopy, phonon dispersion from given force constants (12 atoms): 2 s on 4 vCPUs (AMD EPYC).", "Together these used 2.4 vCPU-hours."]}}